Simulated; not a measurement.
{"formula": "Pd4GaSn", "space_group": "Pnma", "property": "electric field gradients and quadrupole couplings", "method": {"name": "r²SCAN", "program": "our DFT code", "known_error": "In our tests on 74 crystals, 83 quadrupole couplings of various elements lay typically 10% from the measured ones, and within 25% four times in five, though small ones can be far off."}, "notes": ["The gradients are for atoms at rest. Vzz is the tensor's principal value of largest size. A coupling is the size of eQVzz/h, for the isotope's tabulated quadrupole moment Q (Stone, IAEA, INDC(NDS)-0833, 2021). A site's number counts its element's sites in the structure's order.", "Spin–orbit coupling is left out, which can move the gradients at and beside Sn. In our tests it moved some heavy elements' by next to nothing, and Bi's in Bi₂Se₃ by over half."], "caution": "Some of these results are doubtful; see the notes after them.", "structure": {"cell": {"a": 6.978, "b": 3.441, "c": 16.032}, "sites": [["Pd", "4c", 0.0091, 0.25, 0.0673], ["Pd", "4c", 0.0512, 0.25, 0.7927], ["Pd", "4c", 0.1286, 0.25, 0.5537], ["Pd", "4c", 0.1302, 0.25, 0.3437], ["Ga", "4c", 0.2544, 0.25, 0.9454], ["Sn", "4c", 0.2609, 0.25, 0.1869]], "relaxed_in": "r²SCAN", "starting_structure": "a calculated one from the Alexandria database"}, "values": {"sites": {"Pd1": {"Vzz_1e21_V_per_m2": 4.55, "asymmetry": 0.52, "isotope": "105Pd", "quadrupole_coupling_size_MHz": 72.7, "highest_NQR_line_MHz": 20.8}, "Pd2": {"Vzz_1e21_V_per_m2": 3.7, "asymmetry": 0.67, "isotope": "105Pd", "quadrupole_coupling_size_MHz": 59.0, "highest_NQR_line_MHz": 16.5}, "Pd3": {"Vzz_1e21_V_per_m2": -3.17, "asymmetry": 0.85, "isotope": "105Pd", "quadrupole_coupling_size_MHz": 50.7, "highest_NQR_line_MHz": 13.7}, "Pd4": {"Vzz_1e21_V_per_m2": 3.48, "asymmetry": 0.41, "isotope": "105Pd", "quadrupole_coupling_size_MHz": 55.6, "highest_NQR_line_MHz": 16.2}, "Ga": {"Vzz_1e21_V_per_m2": -1.95, "asymmetry": 0.74, "Vzz_axis": "at 55° to its shortest bond (to Pd)", "isotope": "69Ga", "quadrupole_coupling_size_MHz": 8.05, "highest_NQR_line_MHz": 4.37}, "Sn": {"Vzz_1e21_V_per_m2": 13.6, "asymmetry": 0.33}}}, "ground_state": {"method": "r²SCAN", "program": "our DFT code", "energy_above_hull_meV_per_atom": 20, "magnetic_order": "none"}, "notes_on_the_results": {"notes": ["By Löwdin's projections, Ga's p orbital along the axis of Vzz holds 0.77 electrons, and the two across it 0.72 each on average. These counts move charge from anions to cations, so they compare only between sites with like neighbours, and to about 0.03 electron. In our tests an imbalance of under 0.2 electron followed the gradient poorly.", "The gradient at Pd1, Pd2, Pd3 and Pd4 is what is left of large parts that cancel. In our repeats of gradients over 0.3 × 10²¹ V/m² that passed our other checks, our DFT code's and VASP's sizes differed by over a quarter at 3 of 36 sites of Pd and 12 of 55 of Pt.", "At Pd1, Pd2, Pd3, Pd4 and Sn, a coarser mesh of k-points may change the gradient by up to a quarter, or by 0.04 × 10²¹ V/m² where it is small.", "Where the asymmetry is near 1, Vzz's sign and axis say little."]}, "run_times": {"this_property": ["Our DFT code, r²SCAN single point with electric field gradients, 2 runs (24 atoms): 36 s (252 k-points) and 37 s (504 k-points) on 16 vCPUs.", "Our DFT code, r²SCAN single point (24 atoms, 252 k-points): 52 s on 16 vCPUs (Intel Xeon).", "Together these used 33 vCPU-minutes."]}}